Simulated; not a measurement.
{"formula": "CsRbCuF4", "space_group": "Cmcm", "property": "band gap", "method": {"name": "HSE06, without phonons or spin–orbit coupling", "program": "dft", "known_error": "In our tests on 44 magnetic insulators of 3d metals, HSE06 missed the measured gap, mostly an edge of absorption, by 0.7 eV on average, and was usually too wide."}, "notes": ["Whether the gap is direct is judged in the zone of the magnetic cell, which is twice as large as the crystal's primitive cell and folds its bands.", "Excitations within a partly filled d shell can absorb light far below this gap.", "The remaining notes are on the crystal's structure and ground state.", "r²SCAN can choose the wrong magnetic order, or give one to a crystal that really has none."], "caution": "The crystal's structure or ground state is in some doubt; see the notes after the results.", "values": {"band_gap_eV": 3.72, "gap_type": "direct", "least_direct_gap_eV": 3.72, "sizes_of_the_largest_moments_within_atomic_spheres_μB": {"Cu": 0.82}}, "structure": {"cell": {"a": 6.045, "b": 13.768, "c": 6.048}, "sites": [["Cs", "4c", 0, 0.1003, 0.25], ["Rb", "4c", 0, 0.3856, 0.25], ["Cu", "4c", 0, 0.7475, 0.25], ["F", "4c", 0, 0.6096, 0.25], ["F", "4c", 0, 0.8843, 0.25], ["F", "8d", 0.25, 0.25, 0]], "relaxed_in": "r²SCAN", "starting_structure": "a calculated one from the Alexandria database"}, "ground_state": {"method": "r²SCAN", "program": "dft", "energy_above_hull_meV_per_atom": 31, "band_gap_eV": 0.66, "magnetic_order": "antiferromagnetic"}, "notes_on_the_results": {"notes": ["The remaining notes are on the crystal's structure and ground state.", "In its magnetic order, a distortion strains the crystal by up to 0.6%, which is averaged out in the structure that is given."]}, "run_times": {"this_property": ["HSE06 single point with band energies (28 atoms, 18 k-points, bands at 6 k-points, spin-polarised): 58 s on 32 vCPUs (Intel Xeon)."]}}